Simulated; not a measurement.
{"formula": "K3La2PrO6", "space_group": "C2/m", "property": "Bader charges", "method": {"name": "r²SCAN, with Bader's analysis of the density", "program": "our DFT code", "known_error": "In our tests on ten compounds of lanthanides with 4f in the core, our DFT code's charge on the lanthanide was 0.03 to 0.08 e higher than VASP's, and no other element's differed by more."}, "notes": ["A Bader charge is not an oxidation state: in a salt it's usually smaller, and in an alloy it also counts how the atoms share the space.", "Our own script averages the atoms' charges, and gives any maximum of the density on a bond between two like atoms of a non-metal or metalloid to those atoms.", "The remaining notes are on the crystal's structure and ground state.", "Pr is calculated as trivalent, with its 4f electrons held in the core, so their moment and levels are left out. Its PAW file is pslibrary's, regenerated with an added f projector that was set by agreement with VASP.", "Pr's filled 4f level can really lie above the anions' bands, and narrow the gap greatly.", "The gap in r²SCAN is usually too narrow, unless a real 4f level lies inside it."], "values": {"mean_charges_e": {"K": 0.81, "La": 2.04, "Pr": 2.11, "O": -1.44}, "mean_basin_volumes_Å3": {"K": 20.0, "La": 19.4, "Pr": 18.2, "O": 17.4}}, "structure": {"cell": {"a": 6.405, "b": 11.093, "c": 6.586, "beta": 108.91}, "sites": [["K", "2a", 0, 0, 0], ["K", "4g", 0, 0.3336, 0], ["La", "4h", 0, 0.1667, 0.5], ["Pr", "2d", 0, 0.5, 0.5], ["O", "4i", 0.2331, 0, 0.6939], ["O", "8j", 0.2304, 0.3343, 0.694]], "relaxed_in": "r²SCAN", "starting_structure": "a calculated one from the Alexandria database"}, "ground_state": {"method": "r²SCAN", "program": "our DFT code", "energy_above_hull_meV_per_atom": 0, "magnetic_order_without_4f_moments": "none"}, "run_times": {"this_property": ["Our DFT code, r²SCAN single point with Bader charges (12 atoms, 192 k-points): 37 s on 4 vCPUs (Intel Xeon)."]}}